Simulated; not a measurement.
{"material": "amorphous Ti₀.₈Y₀.₂O₁.₉ on InGaP₂", "family": "amorphous insulators on silicon, germanium and other cubic channels", "design": {"channel": "InGaP2", "host": "Ti", "guest": "Y", "share": 0.2, "nitrogen": 0}, "what": "one cell of amorphous Ti₀.₈Y₀.₂O₁.₉", "formula": "Ti32Y8O76", "method": "Quenched from the melt with the learned potential PET-MAD, which also gave the vibrations, and relaxed with its cell in r²SCAN (our DFT code). The gap with vibrations is from one snapshot, so its difference from the gap at rest is noisy. A gap is at Γ. It passes over one filled level for every 20 anions, and up to as many empty ones that are spread over fewer than ten atoms. The number of empty levels that are passed over is 0 in r²SCAN, 0 in HSE06, and in dielectric-dependent PBE0 0 at rest and 1 in the snapshot. So those four gaps may not all end on the same level. With no empty level passed over in each, and the same filled ones, the gaps would be 3.24, 4.45, 4.95 and 4.74 eV. Our DFT code is version 0.2.0, and VASP is version 6.6.1, in our patched build r10. PET-MAD gives forces in two ways, as the gradient of its energy and by a quicker direct prediction, which needn't agree with it. This cell was quenched with the gradient, and the glasses in the method's own check against measurements with the direct forces. The optical permittivity is from r²SCAN in VASP.", "check_against_measurements": {"summary": "This method failed its check, against internal photoemission from one group on 12 channels and photoemission from seven groups on silicon. Between channels, a change in the insulator's conduction edge over the channel's valence edge was 0.68 eV off (root mean square), where 0.5 was allowed and predicting no change gives 0.70. A change of insulator was 0.69 eV off for electrons, against 0.64, and 0.87 for holes, against 0.92. Without silica, both were about twice as far off as predicting no change. Against internal photoemission, the conduction edges of insulators other than silica lay 0.5 eV too low on silicon, on average, and 0.5 eV too high on germanium. Barriers for holes were 0.7 eV too high on average, and Al₂O₃'s and HfO₂'s on silicon 0.9 to 2.3 eV too high. Nine of the alloy channels weren't compared, SiGe among them. The channel's gap, which the barrier for electrons subtracts, is unchecked, as are the density, the permittivity and the bonds.", "properties": {}}, "caveats": ["By our own rule, a cell is partly crystallised if its cations' strongest Bragg peak is over half a perfect crystal's. Glassy ones have 0.15 to 0.4 of it, and some lie between.", "The hybrid's gaps of these glasses can miss those of real films by about 2 eV either way. Silica's is 9.9 eV against a measured 8.9 (Afanas'ev and Stesmans, 2000)."], "quench_ps": 14.7, "partly_crystallised": false, "density_g_cm3": 3.792, "optical_permittivity_zz": 4.484, "gap_ev": {"r2scan": 3.242, "hse06": 4.446, "dielectric_dependent_pbe0": 4.952, "dielectric_dependent_pbe0_with_vibrations": 4.894}, "cations": {"Ti": {"anions_around": 5.406, "median_bond_angstrom": 1.917}, "Y": {"anions_around": 7.25, "median_bond_angstrom": 2.343}}, "largest_force_left_ev_angstrom": 0.035, "structure_from_learned_potential": {"lattice_angstrom": [[11.485, 0.0, 0.0], [0.0, 11.485, 0.0], [0.0, 0.0, 11.485]], "sites_fractional": [["O", 0.0385, 0.8028, 0.1672], ["O", 0.9153, 0.3982, 0.2227], ["O", 0.2026, 0.0337, 0.5161], ["O", 0.9025, 0.4063, 0.8509], ["Ti", 0.2582, 0.9025, 0.6082], ["Ti", 0.0815, 0.6693, 0.4894], ["Ti", 0.9356, 0.3693, 0.5802], ["Ti", 0.6521, 0.3656, 0.3725], ["O", 0.704, 0.0812, 0.6521], ["O", 0.9366, 0.9913, 0.5883], ["O", 0.9832, 0.5086, 0.4415], ["Ti", 0.453, 0.6853, 0.6927], ["O", 0.0053, 0.833, 0.8898], ["O", 0.5444, 0.8599, 0.6668], ["Ti", 0.1564, 0.5243, 0.9421], ["Y", 0.0276, 0.0889, 0.4414], ["Ti", 0.3156, 0.1771, 0.7438], ["O", 0.2114, 0.8809, 0.9825], ["O", 0.9354, 0.7382, 0.4295], ["Ti", 0.9071, 0.0865, 0.0069], ["O", 0.6927, 0.2746, 0.2386], ["Ti", 0.1487, 0.1249, 0.1721], ["O", 0.2105, 0.1179, 0.8736], ["Ti", 0.6558, 0.6259, 0.9031], ["O", 0.2355, 0.5617, 0.8155], ["O", 0.4914, 0.2508, 0.0332], ["Ti", 0.311, 0.0255, 0.3938], ["O", 0.7937, 0.403, 0.4279], ["O", 0.823, 0.1155, 0.4202], ["O", 0.5168, 0.6982, 0.538], ["O", 0.806, 0.6685, 0.807], ["O", 0.0239, 0.2846, 0.4639], ["O", 0.6072, 0.2362, 0.4656], ["Ti", 0.4305, 0.3036, 0.4696], ["O", 0.1989, 0.5701, 0.5423], ["O", 0.901, 0.2457, 0.0016], ["O", 0.4138, 0.9886, 0.2577], ["O", 0.1579, 0.9267, 0.7465], ["O", 0.841, 0.1158, 0.1621], ["Ti", 0.036, 0.3736, 0.3284], ["Ti", 0.9261, 0.8007, 0.2735], ["Ti", 0.7956, 0.02, 0.2826], ["O", 0.5407, 0.69, 0.83], ["Y", 0.8279, 0.7877, 0.5847], ["O", 0.1558, 0.6646, 0.3531], ["O", 0.3778, 0.1676, 0.388], ["O", 0.5982, 0.5898, 0.0494], ["O", 0.6703, 0.472, 0.8518], ["Ti", 0.6763, 0.0929, 0.4869], ["O", 0.5253, 0.0282, 0.5324], ["Ti", 0.5708, 0.1487, 0.9314], ["Ti", 0.8333, 0.5651, 0.3892], ["Y", 0.6797, 0.7008, 0.1808], ["O", 0.7063, 0.2072, 0.8823], ["O", 0.3075, 0.7808, 0.1994], ["O", 0.3082, 0.4006, 0.467], ["O", 0.9436, 0.9543, 0.3304], ["O", 0.5443, 0.4481, 0.4785], ["Ti", 0.8525, 0.8199, 0.8799], ["Ti", 0.5278, 0.0162, 0.6982], ["O", 0.2758, 0.1941, 0.1169], ["Y", 0.5341, 0.4274, 0.1222], ["O", 0.8076, 0.9614, 0.9771], ["Ti", 0.3089, 0.308, 0.9938], ["O", 0.3671, 0.8874, 0.47], ["O", 0.6467, 0.5302, 0.2923], ["O", 0.6101, 0.0604, 0.0749], ["O", 0.5841, 0.9745, 0.872], ["Y", 0.1315, 0.7273, 0.7635], ["O", 0.1855, 0.241, 0.685], ["O", 0.4224, 0.5407, 0.6766], ["O", 0.0272, 0.5906, 0.8772], ["Ti", 0.7637, 0.3581, 0.9034], ["Ti", 0.4463, 0.8392, 0.2298], ["O", 0.4911, 0.3383, 0.2888], ["O", 0.7829, 0.8668, 0.2168], ["Ti", 0.6434, 0.9213, 0.0046], ["O", 0.363, 0.0176, 0.6914], ["O", 0.4039, 0.5821, 0.3409], ["O", 0.8509, 0.6481, 0.2479], ["O", 0.9105, 0.2253, 0.6651], ["Ti", 0.5439, 0.5933, 0.4153], ["Ti", 0.8632, 0.0647, 0.698], ["Y", 0.0449, 0.2647, 0.8176], ["Ti", 0.2566, 0.5377, 0.3842], ["Ti", 0.1821, 0.7791, 0.1029], ["Ti", 0.8265, 0.2933, 0.15], ["O", 0.7278, 0.7642, 0.9882], ["O", 0.1848, 0.6338, 0.0527], ["O", 0.9657, 0.0787, 0.8433], ["O", 0.5422, 0.8343, 0.104], ["Ti", 0.9139, 0.5479, 0.7544], ["O", 0.8161, 0.899, 0.7504], ["O", 0.5524, 0.7672, 0.3317], ["Ti", 0.547, 0.8607, 0.4994], ["O", 0.0564, 0.2179, 0.2556], ["O", 0.1483, 0.3614, 0.9593], ["O", 0.1381, 0.8029, 0.5609], ["O", 0.3402, 0.3116, 0.8372], ["O", 0.6411, 0.0436, 0.3225], ["Ti", 0.1276, 0.983, 0.8888], ["O", 0.1689, 0.4396, 0.2889], ["O", 0.9824, 0.6647, 0.653], ["O", 0.8308, 0.4742, 0.6421], ["O", 0.3991, 0.2618, 0.6154], ["Y", 0.5109, 0.1558, 0.2253], ["O", 0.3549, 0.4404, 0.049], ["O", 0.0562, 0.0525, 0.0537], ["Y", 0.2699, 0.4292, 0.6635], ["O", 0.1825, 0.0265, 0.2922], ["O", 0.317, 0.771, 0.6957], ["O", 0.7323, 0.3885, 0.0579], ["O", 0.7343, 0.642, 0.4794], ["O", 0.7007, 0.8963, 0.4873], ["O", 0.4896, 0.1511, 0.797], ["O", 0.0448, 0.4247, 0.6799]]}, "structure_after_r2scan": {"lattice_angstrom": [[11.373, 0.109, -0.083], [0.109, 11.43, -0.022], [-0.083, -0.022, 11.655]], "sites_fractional": [["O", 0.0429, 0.8176, 0.1711], ["O", 0.9058, 0.4289, 0.2333], ["O", 0.2017, 0.0358, 0.522], ["O", 0.8883, 0.4063, 0.8494], ["Ti", 0.2589, 0.8984, 0.6091], ["Ti", 0.0811, 0.6738, 0.4812], ["Ti", 0.9132, 0.3605, 0.576], ["Ti", 0.6641, 0.3526, 0.3637], ["O", 0.6966, 0.0713, 0.6539], ["O", 0.9341, 0.982, 0.5931], ["O", 0.984, 0.5274, 0.4282], ["Ti", 0.4589, 0.6763, 0.6927], ["O", 0.0064, 0.8261, 0.8894], ["O", 0.5447, 0.8551, 0.6669], ["Ti", 0.1636, 0.5208, 0.9365], ["Y", 0.0192, 0.0908, 0.4574], ["Ti", 0.3093, 0.1684, 0.7498], ["O", 0.2149, 0.8741, 0.9804], ["O", 0.951, 0.7768, 0.4269], ["Ti", 0.9111, 0.0867, 0.9987], ["O", 0.7619, 0.2455, 0.2749], ["Ti", 0.1386, 0.1387, 0.1713], ["O", 0.2175, 0.1135, 0.8767], ["Ti", 0.6569, 0.6246, 0.9153], ["O", 0.2444, 0.5616, 0.8139], ["O", 0.4802, 0.2433, 0.0201], ["Ti", 0.3085, 0.0386, 0.4016], ["O", 0.7999, 0.4022, 0.438], ["O", 0.8153, 0.1036, 0.437], ["O", 0.522, 0.6904, 0.5397], ["O", 0.8036, 0.655, 0.8262], ["O", 0.0159, 0.2885, 0.4541], ["O", 0.609, 0.2362, 0.4649], ["Ti", 0.4424, 0.2967, 0.4879], ["O", 0.1935, 0.5676, 0.5453], ["O", 0.9135, 0.2485, 0.9945], ["O", 0.3934, 0.9894, 0.2621], ["O", 0.1607, 0.921, 0.7496], ["O", 0.8496, 0.1116, 0.1426], ["Ti", 0.0317, 0.3905, 0.331], ["Ti", 0.9263, 0.8248, 0.2739], ["Ti", 0.7902, 0.0491, 0.2771], ["O", 0.5424, 0.6831, 0.833], ["Y", 0.8333, 0.7974, 0.5747], ["O", 0.1667, 0.6704, 0.3573], ["O", 0.3829, 0.1782, 0.3868], ["O", 0.5969, 0.6024, 0.0625], ["O", 0.6492, 0.4588, 0.8969], ["Ti", 0.6655, 0.0799, 0.4821], ["O", 0.5131, 0.0272, 0.5354], ["Ti", 0.5733, 0.143, 0.928], ["Ti", 0.8276, 0.562, 0.3742], ["Y", 0.68, 0.714, 0.1894], ["O", 0.7122, 0.2003, 0.8823], ["O", 0.3087, 0.7696, 0.1896], ["O", 0.3213, 0.4022, 0.4761], ["O", 0.9448, 0.9849, 0.3164], ["O", 0.5508, 0.4395, 0.4684], ["Ti", 0.8516, 0.8133, 0.8809], ["Ti", 0.5291, 0.0125, 0.6983], ["O", 0.2741, 0.1961, 0.1212], ["Y", 0.5392, 0.428, 0.086], ["O", 0.8105, 0.9593, 0.9709], ["Ti", 0.305, 0.3019, 0.9857], ["O", 0.3615, 0.8871, 0.4705], ["O", 0.6639, 0.5316, 0.2988], ["O", 0.6124, 0.0664, 0.0759], ["O", 0.5854, 0.9711, 0.8779], ["Y", 0.1311, 0.7209, 0.7558], ["O", 0.1813, 0.2392, 0.6874], ["O", 0.4296, 0.5312, 0.6753], ["O", 0.0327, 0.5792, 0.8623], ["Ti", 0.7658, 0.3479, 0.9213], ["Ti", 0.4391, 0.8408, 0.2306], ["O", 0.541, 0.3297, 0.249], ["O", 0.7771, 0.8892, 0.2192], ["Ti", 0.6482, 0.9228, 0.0109], ["O", 0.3605, 0.0124, 0.6948], ["O", 0.4084, 0.5784, 0.3461], ["O", 0.8543, 0.6707, 0.2528], ["O", 0.9029, 0.2175, 0.6561], ["Ti", 0.552, 0.5873, 0.4152], ["Ti", 0.8566, 0.0553, 0.7009], ["Y", 0.0338, 0.267, 0.8124], ["Ti", 0.2624, 0.5356, 0.3933], ["Ti", 0.1776, 0.7752, 0.0985], ["Ti", 0.8596, 0.2905, 0.161], ["O", 0.7279, 0.7659, 0.9961], ["O", 0.1674, 0.6288, 0.0518], ["O", 0.9673, 0.0754, 0.8362], ["O", 0.54, 0.8458, 0.1116], ["Ti", 0.9116, 0.5433, 0.7463], ["O", 0.8145, 0.8897, 0.7496], ["O", 0.5453, 0.7686, 0.3335], ["Ti", 0.5357, 0.8543, 0.5017], ["O", 0.0335, 0.2492, 0.2198], ["O", 0.1446, 0.3578, 0.9475], ["O", 0.138, 0.8015, 0.5671], ["O", 0.3395, 0.3088, 0.8337], ["O", 0.6304, 0.0553, 0.3199], ["Ti", 0.1314, 0.9769, 0.8891], ["O", 0.1752, 0.4397, 0.2984], ["O", 0.9701, 0.6666, 0.6507], ["O", 0.8148, 0.4682, 0.6458], ["O", 0.402, 0.2555, 0.6236], ["Y", 0.4861, 0.1524, 0.2067], ["O", 0.3462, 0.4394, 0.0345], ["O", 0.0637, 0.0539, 0.0495], ["Y", 0.2709, 0.4256, 0.6655], ["O", 0.1725, 0.0656, 0.3072], ["O", 0.3217, 0.7638, 0.6918], ["O", 0.7356, 0.362, 0.0787], ["O", 0.7468, 0.6478, 0.4731], ["O", 0.6877, 0.8971, 0.4836], ["O", 0.4894, 0.1457, 0.7963], ["O", 0.0286, 0.4203, 0.6732]]}, "run_times": ["r²SCAN and HSE06 on the channel's crystal in our DFT code (8 atoms): 85 s on 16 vCPUs (Intel Xeon).", "melt and quench of the insulator on the channel with PET-MAD, 10 runs (245 atoms): 1,156 to 2,192 s each on 16 vCPUs (AMD EPYC).", "r²SCAN relaxation of the stack in our DFT code, 10 runs (245 atoms): 227 to 629 s each on 16 vCPUs (AMD EPYC, Intel Xeon).", "melt, quench and vibrations of the glass with PET-MAD, on its energy's gradient, 6 runs (116 atoms): 3,520 to 4,761 s each on 4 vCPUs (AMD EPYC).", "r²SCAN relaxation of the glass in our DFT code, 6 runs (116 atoms): 169 to 1,050 s each on 16 vCPUs (AMD EPYC, Intel Xeon).", "levels of the glass in our DFT code, once with HSE06 and twice with dielectric-dependent PBE0, 6 runs (116 atoms): 367 to 795 s each on 16 vCPUs (AMD EPYC, Intel Xeon)."]}